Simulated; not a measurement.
{"formula": "YRh2B", "space_group": "P6_222", "property": "Bader charges", "method": {"name": "r²SCAN, with Bader's analysis of the density", "program": "our DFT code", "known_error": "In our tests on over 100 crystals, our DFT code's and VASP's mean charges of an element differed by 0.01 e in the median, and by about 0.3 e at most, in perchlorates, where our DFT code's match a calculation with all the electrons."}, "notes": ["A Bader charge is not an oxidation state: in a salt it's usually smaller, and in an alloy it also counts how the atoms share the space.", "Our own script averages the atoms' charges, and gives any maximum of the density on a bond between two like atoms of a non-metal or metalloid to those atoms.", "Electrons between the atoms, as in an electride, count as an atom's unless the density has a maximum there."], "caution": "The crystal's structure or ground state is in some doubt; see the notes after the results.", "structure": {"cell": {"a": 5.325, "c": 7.531}, "sites": [["Y", "3c", 0.5, 0, 0], ["Rh", "6i", 0.1457, 0.2914, 0], ["B", "3d", 0.5, 0, 0.5]], "relaxed_in": "r²SCAN", "starting_structure": "a calculated one from the Alexandria database"}, "values": {"mean_charges_e": {"Y": 1.77, "Rh": -0.83, "B": -0.1}, "mean_basin_volumes_Å3": {"Y": 14.2, "Rh": 19.4, "B": 8.6}}, "ground_state": {"method": "r²SCAN", "program": "our DFT code", "energy_above_hull_meV_per_atom": 44, "magnetic_order": "none"}, "notes_on_the_results": {"notes": ["The remaining notes are on the crystal's structure and ground state.", "Another structure of this formula, one built by analogy with a form of CeRh₂Si, in space group Cmcm, lies 44 meV per atom below the crystal."]}, "run_times": {"this_property": ["Our DFT code, r²SCAN single point with Bader charges (12 atoms, 700 k-points): 52 s on 4 vCPUs (Intel Xeon)."]}}